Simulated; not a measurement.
{"formula": "C14H16MgN2O12", "space_group": "P-1", "property": "relaxed structure and formation energy", "method": {"name": "r²SCAN+rVV10", "program": "dft", "known_error": "On molecular and organic crystals with hydrogen in our tests, none with a Hubbard U, it put 14 formation energies 0.1 eV per atom below their measured enthalpies, and made volumes 5% too small, on average. Its competing phases and elements may have used any of our builds. Put on one zero, their energies agreed within 0.13 meV per atom in nine of ten, but about one magnetic run in fifty ended in another state."}, "notes": ["The hull is built from a list of measured and predicted phases of these elements, in the same method. Most of those were relaxed by a learned potential and then loosely by DFT, which in a few left the potential's cell as it was.", "The formation energy leaves out zero-point energy, which matters with so much hydrogen.", "The cohesive energy is relative to free atoms, and not to free molecules.", "An organic compound can lie far above the hull and still keep, since its bonds change only over high barriers.", "The groups are judged by their atoms' distances, and leave out bonds to metals.", "A label such as H1 counts that element's sites, in the structure's order.", "The formation energy is relative to N₂ molecules, H₂ molecules, hcp Mg, graphite and O₂ molecules.", "Our list of phases has no other structure of this formula, so none was compared.", "In a crystal of molecules, the gap in r²SCAN+rVV10 was typically 35 to 45% narrower than by G₀W₀ in our tests."], "values": {"formation_energy_eV_per_atom": -0.589, "energy_above_hull_meV_per_atom": 304, "cohesive_energy_eV_per_atom": 4.83, "band_gap_eV": 2.81, "gap_is_direct": false, "least_direct_gap_eV": 2.87, "density_g_per_cm3": 1.71, "volume_Å3_per_atom": 9.24, "magnetic_order": "none", "covalent_groups_of_non_metals_per_formula_unit": {"C7H4NO4": 2, "H2O": 4}, "dimensions_of_bonding": 0, "is_polar": false, "nearest_neighbours_Å": {"H–O": 0.97, "H–C": 1.08, "N–O": 1.22, "C–O": 1.25, "C–C": 1.38, "Mg–O": 2.05}, "neighbours": {"N": "2 O at 1.22 and 1.23 Å (124° apart) and 1 C at 1.46 Å", "H1 and H4": "1 O at 0.97 to 0.98 Å, facing 1 O at 1.81 to 1.89 Å (O–H···O 160 to 164°)", "H2, H3, H5 and H8": "1 C at 1.08 Å", "H6 and H7": "1 O at 0.99 Å, facing 1 O at 1.67 to 1.71 Å (O–H···O 173 to 174°)", "Mg": "6 O (2 at 2.05, 2 at 2.06 and 2 at 2.09 Å) [MgO₆ octahedron]", "C1": "2 O at 1.25 and 1.28 Å (125° apart) and 1 C at 1.50 Å", "C2": "3 C (1 at 1.39, 1 at 1.40 and 1 at 1.50 Å)", "C3": "2 C at 1.38 and 1.40 Å and 1 N at 1.46 Å", "C4, C5, C6 and C7": "1 H at 1.08 Å and 2 C at 1.38 to 1.39 Å (C–C–C 118 to 121°)", "O1 and O3": "1 N at 1.22 to 1.23 Å", "O2": "1 C at 1.28 Å and 1 Mg at 2.09 Å", "O4": "1 C at 1.25 Å", "O5 and O6": "2 H at 0.97 to 0.99 Å (105 to 106° apart) and 1 Mg at 2.05 to 2.06 Å"}, "lowest_mixture_of_other_formulas": [{"formula": "NH4HCO3", "space_group": "Pccn", "share_of_atoms": 0.444, "formation_energy_eV_per_atom": -0.965, "structure_is_from": "the Materials Project"}, {"formula": "C", "share_of_atoms": 0.244}, {"formula": "H2O", "space_group": "R-3", "share_of_atoms": 0.2, "formation_energy_eV_per_atom": -1.067, "structure_is_from": "the Materials Project"}, {"formula": "MgCO3", "space_group": "R-3c", "share_of_atoms": 0.111, "formation_energy_eV_per_atom": -2.26, "structure_is_from": "the Materials Project"}], "energy_above_that_mixture_meV_per_atom": 304}, "measured": ["Measured at 200 K: a = 5.250 Å, b = 7.617 Å, c = 11.711 Å, α = 81.76°, β = 78.43° and γ = 73.84° (Arlin et al., Crystal Growth & Design, 2011; COD 4500452). The relaxed volume is 5.2% smaller. In the measured cell, the relaxed fractional coordinates put every atom but H within 0.12 Å of its measured place, and every H within 0.27 Å. A measured place of H is often rough, above all where it was found with X-rays, which hardly see H and put it too near the atom that it is bonded to.", "Measured: volume 9.75 Å³/atom (200 K, diffraction)."], "structure": {"cell": {"a": 5.193, "b": 7.516, "c": 11.33, "alpha": 82.26, "beta": 80.34, "gamma": 73.37}, "sites": [["N", "2i", 0.0543, 0.9678, 0.6422], ["H", "2i", 0.2187, 0.6212, 0.0684], ["H", "2i", 0.1871, 0.512, 0.4364], ["H", "2i", 0.2236, 0.3935, 0.8602], ["H", "2i", 0.284, 0.0763, 0.7853], ["H", "2i", 0.346, 0.7213, 0.271], ["H", "2i", 0.4362, 0.7052, 0.9862], ["H", "2i", 0.4946, 0.0092, 0.8772], ["H", "2i", 0.4687, 0.185, 0.4733], ["Mg", "1a", 0, 0, 0], ["C", "2i", 0.1195, 0.2633, 0.1457], ["C", "2i", 0.1271, 0.6654, 0.7666], ["C", "2i", 0.2231, 0.7802, 0.6725], ["C", "2i", 0.2871, 0.4839, 0.7852], ["C", "2i", 0.3776, 0.4613, 0.3797], ["C", "2i", 0.4681, 0.7217, 0.5998], ["C", "2i", 0.4682, 0.5797, 0.2876], ["O", "2i", 0.1555, 0.0993, 0.6359], ["O", "2i", 0.1744, 0.0925, 0.1256], ["O", "2i", 0.1744, 0.0154, 0.3789], ["O", "2i", 0.2533, 0.3732, 0.0961], ["O", "2i", 0.2523, 0.7391, 0.0319], ["O", "2i", 0.2991, 0.061, 0.8704]], "relaxed_in": "r²SCAN+rVV10", "before_relaxation": {"source": "a measured one from the Crystallography Open Database", "space_group": "P-1", "cell": {"a": 5.25, "b": 7.617, "c": 11.711, "alpha": 81.76, "beta": 78.43, "gamma": 73.84}, "sites": [["N", "2i", 0.0471, 0.9678, 0.646], ["H", "2i", 0.213, 0.64, 0.062], ["H", "2i", 0.2226, 0.4907, 0.4356], ["H", "2i", 0.2409, 0.4138, 0.8499], ["H", "2i", 0.287, 0.072, 0.797], ["H", "2i", 0.3567, 0.6861, 0.278], ["H", "2i", 0.414, 0.707, 0.997], ["H", "2i", 0.473, 0.015, 0.877], ["H", "2i", 0.4903, 0.1916, 0.468], ["Mg", "1a", 0, 0, 0], ["C", "2i", 0.1144, 0.2622, 0.1413], ["C", "2i", 0.1307, 0.671, 0.7689], ["C", "2i", 0.2166, 0.7833, 0.673], ["C", "2i", 0.2938, 0.4948, 0.7856], ["C", "2i", 0.3869, 0.449, 0.3841], ["C", "2i", 0.4557, 0.7277, 0.5962], ["C", "2i", 0.4662, 0.565, 0.2906], ["O", "2i", 0.1456, 0.0994, 0.6384], ["O", "2i", 0.1674, 0.0943, 0.12], ["O", "2i", 0.1808, 0.0178, 0.3702], ["O", "2i", 0.2466, 0.372, 0.0924], ["O", "2i", 0.2483, 0.7429, 0.0325], ["O", "2i", 0.3033, 0.0598, 0.8702]]}}, "notes_on_the_results": {"notes": ["DFT reaches this structure both by itself and after a learned potential has taken the relaxation's first steps. No distortion of lower symmetry was looked for, except any that an order of spins or orbitals brings, so the crystal may be unstable against one.", "Its volume ends 5% smaller than in the measured structure from which it began. The calculation leaves out thermal and zero-point expansion.", "The strongest bonds, judged by their lengths, form separate MgC₁₄O₁₂N₂H₁₆ groups, and the shortest contact between those is H–O at 1.67 Å. Between atoms other than H it is O–O at 2.65 Å.", "No moments survive from a start with parallel spins.", "The band gap is indirect, from the zone-boundary point k = (0.5, 0, 0) to Γ. The least direct gap lies at the zone-boundary point k = (0.5, 0, 0). Here k is in the reciprocal axes of the conventional cell."]}, "run_times": {"relaxation_and_ground_state": ["The learned potential PET-MAD, first guess at the structure, which DFT may not use (45 atoms): 32 s on 4 vCPUs (AMD EPYC).", "r²SCAN+rVV10 single point, 2 runs (45 atoms, 24 k-points, spin-polarised): 9 s each on 16 vCPUs (AMD EPYC).", "r²SCAN+rVV10 relaxation, 4 runs (45 atoms): from 14 s (16 k-points, 5 steps) to 32 s (24 k-points, 12 steps) on 16 vCPUs (AMD EPYC), summing to 81 s.", "r²SCAN+rVV10 single point with band energies, 2 runs (45 atoms, 24 k-points): 8 s (bands at 30 k-points) and 18 s (bands at 107 k-points) on 16 vCPUs (AMD EPYC).", "Together these used 35 vCPU-minutes."]}}